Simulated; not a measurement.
{"formula": "Nb14MoPt", "space_group": "P4/mmm", "property": "optical response and colour of a metal", "method": {"name": "r²SCAN", "program": "dft", "known_error": "In our tests on 21 metals, its reflectance near 633 nm missed the measured one by 4 percentage points in the median, but by 19 to 28 in copper, TiN and AuAl₂, and in an earlier test by 38 in VN."}, "notes": ["The spectrum is that of independent particles, without local fields or spin–orbit coupling. The free electrons' damping isn't calculated, but taken as 0.1 eV. The transitions between bands are smeared by 0.1 eV, and their lifetimes, which would smooth peaks and dips, are left out.", "A reflectance is a flat surface's at normal incidence, and the colour is that of its mirror reflection in daylight. They and ε are means over polarisations. The film is free-standing and has that mean ε, and the sunlight is AM1.5G. The sphere is far smaller than the wavelength, and a value for a range is a mean over photon energy.", "The lowest plasmon is taken as the first energy at which ε₁ rises through zero with an ε₂ under 2, or under 5 if that zero is sharp. The strongest peak of energy loss can lie far higher. Over 8 eV ε₁ often grazes zero, so the plasmon can be many eV wide, and another zero could have counted. Its energy hasn't been tested against measurement."], "structure": {"cell": {"a": 6.541, "c": 6.565}, "sites": [["Nb", "1a", 0, 0, 0], ["Nb", "1c", 0.5, 0.5, 0], ["Nb", "2e", 0, 0.5, 0.5], ["Nb", "2f", 0, 0.5, 0], ["Nb", "8r", 0.2474, 0.2474, 0.252], ["Mo", "1b", 0, 0, 0.5], ["Pt", "1d", 0.5, 0.5, 0.5]], "relaxed_in": "r²SCAN", "starting_structure": "a calculated one from the Alexandria database"}, "values": {"unscreened_plasma_energy_of_free_electrons_eV": 6.48, "least_unscreened_plasma_energy_over_polarisations_eV": 6.37, "polarisation_of_plasmon_and_onset": "none, as they are those of the mean ε", "lowest_plasmon_eV": 11.31, "interband_onset_eV": null, "reflectance_percent": {"450 nm": 58, "550 nm": 63, "633 nm": 66, "650 nm": 67}, "permittivity_at_633_nm": {"ε1": -10, "ε2": 29}, "interband_ε2": {"0.5 eV": 79, "0.75 eV": 54, "1 eV": 41, "1.25 eV": 40, "1.5 eV": 34, "2 eV": 27, "3 eV": 17, "5 eV": 17}, "plasmonic_quality_−ε1/ε2_at_633_nm": 0.36, "colour_CIELAB": {"L*": 84, "a*": 1, "b*": 4, "C*": 5}, "sunlight_absorbed_by_an_opaque_piece_percent": 31, "daylight_through_a_10_nm_film_percent": 17, "width_of_hyperbolic_range_eV": 0.0, "absorption_of_a_small_sphere_in_water_um2_per_um3": {"400 to 700 nm": 12, "700 to 1350 nm": 3.4}, "mean_interband_ε2_from_800_to_2500_nm": 46}, "ground_state": {"method": "r²SCAN", "program": "dft", "energy_above_hull_meV_per_atom": 0, "magnetic_order": "none"}, "notes_on_the_results": {"notes": ["The free electrons' plasma energy is 6.48 eV (6.5 across c and 6.4 along c). With the transitions between bands, the lowest plasmon lies at 11.31 eV, where the mean ε₁ rises through zero and ε₂, with the free electrons' part, is 1.3.", "Up to 8 eV, the mean ε₂ of the transitions between bands has a local peak of 21 at 4.7 eV. It is already over 1 at 0.3 eV, the lowest energy that is looked at, so no onset is given. A clear window, in which it stays under 1 just above the plasmon, is looked for only where the plasmon lies under 5 eV.", "The absorption of a small sphere of it in water has no strong, clear peak between 0.5 and 5 eV, but rises to 28 μm² per μm³ by 5 eV. The sphere's plasmon needs ε₁ near −3.5 and a small ε₂.", "From 4.44 eV to 4.53 eV, ε₁ is negative for one polarisation and positive for another. But to count as hyperbolic it has to be larger in size than ε₂ in both, and no such range is 0.05 eV wide. Within that stretch it comes nearest at 4.48 eV, where ε is −0.55 + 19i across c and 0.18 + 18i along c."]}, "run_times": {"this_property": ["r²SCAN single point with independent-particle optics (16 atoms, 250 k-points, 275 bands, k·p interpolation between the k-points): 3.9 min on 4 vCPUs (AMD EPYC)."]}}